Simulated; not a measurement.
{"formula": "Sr2Zn3Ga", "space_group": "Fmmm", "property": "orbital make-up of the electronic states", "method": {"name": "r²SCAN, with Löwdin's projections of the states", "program": "our DFT code", "known_error": "In our tests on 61 crystals, our DFT code and VASP agreed within 0.05 eV on a centre and 1 point on a share nine times in ten, but another choice of orbitals often changes a share by 10 to 60% of itself, and typically moves a centre by 0.1 eV, or by 0.3 for an early metal's d and 0.7 for a metal's p."}, "notes": ["Our DFT code projects the states on free atoms' orbitals, made orthogonal by Löwdin's method, and our own script averages over energy, so counts and shares are approximate.", "A shell's centre is the mean energy of the middle 80% of its filled states, over all its element's atoms, and its marks are the means around their 10% and 90% points. Its count includes its share of the bonds, so a formally empty shell has one too.", "In our tests against measurement (in arXiv:1505.05245 and arXiv:2007.11150), r²SCAN put the d states of Zn and Cd 1.6 to 3.2 eV too high.", "Energies are from the Fermi level, and states are counted down to −17 eV. A shell may have gaps between its marks, so its centre is a mean and needn't be a level. Weight in a distant band can pull a mark far out, and the centre too.", "Densities of states are of both spins, and are converged to about 5%, except beside narrow peaks and in dips. Those at the Fermi level are averaged over about 0.1 eV, so beside a steep edge they take in its tail.", "The rest of the states lies in shells that aren't named, such as most elements' outer s, or in no orbital, as between the atoms. Most metals' empty p shells aren't projected on, so their neighbours' counts and shares take in part of that weight.", "The empty d shell of Sr is projected on for the shares, and not for the counts.", "The d shell of Sr is wide enough to take in part of the neighbours' states, so its weight at the Fermi level can be too high."], "caution": "The crystal's structure or ground state is in some doubt; see the notes after the results.", "values": {"filled_shells": {"Zn 3d": {"electrons_per_atom": 10.0, "centre_eV": -7.33, "lower_mark_eV": -7.6, "upper_mark_eV": -7.0}, "Ga 4s": {"electrons_per_atom": 1.7, "centre_eV": -5.95, "lower_mark_eV": -7.9, "upper_mark_eV": -2.3}, "Ga 4p": {"electrons_per_atom": 3.5, "centre_eV": -1.57, "lower_mark_eV": -4.6, "upper_mark_eV": -0.3}}, "states_at_the_fermi_level_per_eV_per_atom": 0.64, "mean_states_per_eV_per_atom_in_ranges_from_the_fermi_level": {"−1.5 to 0 eV": 0.53, "−0.3 to 0 eV": 0.66, "0 to 0.3 eV": 0.56, "0 to 1.5 eV": 0.54}, "shares_at_the_fermi_level_percent": {"Sr 4d": 40, "Ga 4p": 23, "Ga 4s": 1, "Zn 3d": 1, "the rest": 35}, "states_at_the_fermi_level_per_eV_per_atom_of_its_element": {"Sr 4d": 0.78, "Zn 3d": 0.009, "Ga 4s": 0.028, "Ga 4p": 0.9}}, "structure": {"cell": {"a": 8.615, "b": 8.977, "c": 15.55}, "sites": [["Sr", "8f", 0.25, 0.25, 0.25], ["Sr", "8g", 0.2408, 0, 0], ["Zn", "8i", 0, 0, 0.1684], ["Zn", "16m", 0, 0.2454, 0.4165], ["Ga", "8i", 0, 0, 0.3352]], "relaxed_in": "r²SCAN", "starting_structure": "a calculated one from the Alexandria database"}, "ground_state": {"method": "r²SCAN", "program": "our DFT code", "energy_above_hull_meV_per_atom": 5, "magnetic_order": "none"}, "notes_on_the_results": {"notes": ["Within 1.5 eV of the Fermi level the density of states, per eV and atom and averaged over about 0.1 eV, is highest (0.69) at −0.10 eV. Within 1.5 eV of the Fermi level it is lowest (0.34) at the lower end of that range.", "The remaining notes are on the crystal's structure and ground state.", "Another structure of this formula, one built by analogy with a form of Ca₂Zn₃Ga, in space group Cm, lies 5 meV per atom below the crystal."]}, "run_times": {"this_property": ["Our DFT code, r²SCAN single point with density of states, 2 runs (12 atoms, 6×6×6 k-mesh, 12×12×12 k-mesh for the density of states): 46 to 51 s each on 16 vCPUs (AMD EPYC).", "Of these, the runs added for the analysis of the shells (methods run: r²SCAN) used 12 vCPU-minutes.", "Of these, the runs added for the analysis of the Fermi level (methods run: r²SCAN) used 14 vCPU-minutes.", "A calculation may also rest on runs that weren't added for it."]}}